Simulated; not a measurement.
{"formula": "GaVO4", "space_group": "Cmcm", "property": "point defect", "of": {"defect": "N on O's site", "site": ["O", "8g", 0.2338, 0.9794, 0.25]}, "method": {"name": "r²SCAN supercell at one k-point, searched from several starting structures in PBEsol, corrected for its size, and set against HSE06's band edges", "program": "VASP 6.6.1, with our DFT code for the band edges and the permittivity, and pydefect 0.10.1 for the correction", "known_error": "Twenty-four acceptors' levels were 0.26 eV from measured ones on average, and mostly too deep; formation energies were 0.5 eV off for Schottky and Frenkel pairs, nearly all in halides, and a like calculation of neutral oxygen vacancies was 0.8 eV off."}, "notes": ["N₂ and O₂ are taken as no richer than at 1000 K and 1 bar, and all else is at 0 K.", "Only the nearest neighbours are listed, so longer bonds may be left out. In such a compound of V, HSE06's gap may be too wide as well as too narrow, and the levels' depths err with it. The edges' error also passes into the formation energies of charged states, and of those with a shallow or localised carrier.", "The remaining notes are on the crystal's structure and ground state.", "In our tests on thirteen oxides of pentavalent V, the gap in r²SCAN was from 13% narrower than the measured one to 30% wider, and more often wider."], "caution": "Some of these results are doubtful; see the notes after them.", "values": {"host_band_gap_eV": 4.76, "stable_charges": [0, -1], "further_charges_may_be_stable": true, "transition_levels": [{"charges": "0/-1", "above_valence_band_eV": 2.3, "below_conduction_band_eV": 2.46}], "formation_energy_with_fermi_level_at_valence_band_top_eV": {"0": 3.97, "-1": 6.27}, "formation_energy_with_fermi_level_in_mid_gap_eV": 3.89, "growth_for_these_energies": {"favours_the_defect": "most", "chemical_potentials_from_elements_at_0_K_eV": {"N": -1.03, "O": -1.7}, "in_equilibrium_with": ["N₂ gas at 1000 K and 1 bar", "solid Ga₂O₃ from the Materials Project", "solid V₆O₁₃ from the Materials Project"]}, "unpaired_electrons": {"0": 1, "-1": 0}, "capture_of_a_carrier": {"charge_before": 0, "captures": "electron", "zero_phonon_line_eV": 2.47, "relaxation_energy_eV": 0.82, "mean_phonon_energy_meV": 74, "huang_rhys_factor": 11.2, "classical_barrier_to_nonradiative_capture_eV": 0.83, "emission_peak_if_radiative_eV": 1.65, "emission_width_at_300_K_eV": 0.61}}, "structure": {"cell": {"a": 5.576, "b": 8.194, "c": 6.017}, "sites": [["Ga", "4a", 0, 0, 0], ["V", "4c", 0, 0.3579, 0.25], ["O", "8f", 0, 0.238, 0.0297], ["O", "8g", 0.2338, 0.9794, 0.25]], "relaxed_in": "r²SCAN", "starting_structure": "a calculated one from the Alexandria database"}, "ground_state": {"method": "r²SCAN", "program": "our DFT code", "energy_above_hull_meV_per_atom": 0, "magnetic_order": "none"}, "notes_on_the_results": {"notes": ["Charges from +1 to −1 were calculated, in a supercell of 96 atoms whose images lie 11.2 Å apart. There, at one mean-value k-point, away from Γ, VASP relaxed seven defect structures with PBEsol, and then, with r²SCAN, the best at each charge that the defect held. A relaxation stops, often at its first step in the second functional, once it is predicted to gain under 4 meV more in the first or 8 meV in the second, and that gain is counted. One that runs out of steps may have up to 50 meV left. The size correction (after Kumagai and Oba) uses a static permittivity of 8.9 to 12.8 by axis. Of two sites it is on the one that is lowest at a charge of −1, by 0.22 eV in PBEsol. Its other charges were started only there, and on another site its levels may differ.", "Aligned by the mean electrostatic potential, HSE06's valence-band top lies 0.72 eV below r²SCAN's, and its conduction-band bottom 0.52 eV above r²SCAN's, whose gap is 3.52 eV with the supercell's settings. Unless it is said below, a deep level stays put while those edges move, so its depth changes by that edge's shift.", "At a charge of −1, it has 1 V at 1.75 Å and 2 Ga at 1.95 Å, where O had 1 V at 1.79 Å and 2 Ga at 2.00 Å. At a charge of 0, with one unpaired electron and 69% of the atoms' spin on one N, it has 1 V at 1.86 Å and 2 Ga at 2.00 Å, where O had 1 V at 1.79 Å and 2 Ga at 2.00 Å. At a charge of +1, it has 1 V at 1.88 Å and 2 Ga at 2.02 Å, where O had 1 V at 1.79 Å and 2 Ga at 2.00 Å.", "At a charge of 0 the defect can capture an electron from the conduction-band bottom, which frees 2.47 eV. The atoms then move, by 1.6 amu^½ Å in mass-weighted distance, and give 0.82 eV to phonons, so the emission peaks at 1.65 eV. Of that relaxation, 0.27 eV is the correction for the cell's size, mostly for the ions' polarisation beyond it. The motion and its forces are only those within the cell. By the forces that set off that motion, the phonons' mean energy is 74 meV, and so the Huang–Rhys factor is 11. That makes the band 0.58 eV wide at half its height in the cold, and 0.61 eV at 300 K. The two states' parabolas cross 0.83 eV up, which is the classical barrier to capture without light. Any error in HSE06's gap passes into these energies. Stiff modes rule the phonons' mean energy, so the Huang–Rhys factor is a lower bound. The electron is taken from its band's edge, though by this method it first traps itself in this crystal, by 0.61 eV, which would lower the zero-phonon line by as much. In our tests in GaN, this method's emission peaks were 0.15 to 0.9 eV too low.", "At a charge of +1, but for the move of the valence-band top to HSE06's, holes are bound hardly more deeply than in the perfect crystal, if at all, and may lie on the host. So that charge isn't counted. Whether a charge more positive than 0 is stable isn't known, since that turns on an energy that this method can't give.", "These numbers aren't settled, and are only for information. With the Fermi level at the valence-band top, the formation energy came out at 3.86 eV at a charge of +1. Counted from the valence-band top, the runs put the level (+1/0) at 0.11 eV."]}, "run_times": {"this_property": ["Our DFT code, r²SCAN single point (12 atoms, 60 k-points): 12 s on 4 vCPUs (Intel Xeon).", "Our DFT code, HSE06 single point with band energies (12 atoms, 45 k-points, bands at 3 k-points): 28 s on 16 vCPUs (AMD EPYC).", "Our DFT code, r²SCAN single point with band energies (12 atoms, 180 k-points, bands at 4 k-points): 15 s on 4 vCPUs (Intel Xeon).", "Our DFT code, r²SCAN DFPT Γ-point phonons, permittivity and Born charges with their ground state (12 atoms, 60 k-points, further k-points of its own for the field's response): 12 s on 16 vCPUs (AMD EPYC).", "pydefect, finite-size charge corrections, 9 runs: 2 to 4 s each on 4 vCPUs (AMD EPYC), summing to 25 s.", "Its runs, timed or not, include those on the perfect crystal, and any on an element, but not those behind its hull of competing phases."]}}